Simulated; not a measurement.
{"reaction": "BCl2(dmae) → BCl2 + dmae", "what": "Loss of dmae from dichloro(2-dimethylaminoethoxy)borane as a radical, in the gas", "ligands": {"dmae": "2-dimethylaminoethoxo"}, "about": "Each species is calculated as one uncharged molecule in vacuum, in its lowest form found, whatever its form in a real solid, liquid or vapour. Molecules are chosen to fill series, and some have never been made.", "series": ["Loss of dmae from MCl2(dmae) as a radical, in the gas", "Loss of X from BCl2X as a radical, in the gas"], "method": {"program": "The DFT code, in Gaussian basis sets, with all electrons and scalar relativity (X2C).", "structures": "Shapes, conformers and spins were searched with the learned potential OrbMol-v2. The lowest few of each spin were then relaxed in PBE0-D3(BJ), which also gave the harmonic vibrations. That used x2c-TZVPPall on C and H, and the energies' basis on other atoms.", "energies": "Single points on those structures, each with a search for lower electronic states, in x2c-TZVPPall (quadruple zeta from K on) with added diffuse functions, and with no counterpoise correction. Open shells are unrestricted, and so is a singlet where that lowers it. Each species has the spin that is lowest in ωB97M-V, which is the main method. ωB97M(2) is a double hybrid.", "CCSD(T)": "On restricted Hartree–Fock orbitals, in x2c-TZVPPall, plus MP2's change on going to x2c-QZVPPall with added diffuse functions. Hf to Hg instead have cc-pwCVTZ-PP and cc-pwCVQZ-PP, with core potentials. The valence is correlated, with any shells just under it, and the rest is frozen. It isn't extrapolated to a complete basis.", "thermal_terms": "An ideal gas at 1 bar, of rigid rotors with PBE0-D3(BJ)'s unscaled harmonic vibrations. The entropy of modes under about 100 cm⁻¹ is damped by Grimme's formula. Only one conformer counts, so entropies and free energies of floppy molecules are rough. All the methods share these terms, and the spin–orbit shift.", "charges_and_bond_orders": "Intrinsic charges and spin populations come from the DFT code's own form of intrinsic atomic orbitals, and bond orders are Wiberg–Mayer indices in similar orbitals.", "spin_orbit_coupling": "Only degenerate radicals' first-order lowering is counted, from their PBE0 orbitals, or for a free atom from the DFT code's built-in PBE atom."}, "check_against_measurements": "This reaction counts as unchecked, as the check had too few cases like it. On 36 measured main-group bond enthalpies (nearly all to H, halogens or alkyls, and none of them to Ga or In), ωB97M-V is off by a mean of 10 kJ/mol (3.1%), and passes the marks that were set beforehand.", "check_of_the_search": "Of 139 random reactions that were searched again, with 2.5 times the effort and other random starts, 0 of 263 species and 2 of 32 saddles came out over 4 kJ/mol lower. The largest fall in a barrier was 41 kJ/mol (13%). The reaction enthalpies moved by a mean of 0.1 kJ/mol (0.04%). That leaves out 1 whose repeat hadn't ended.", "products_less_reactants": {"enthalpy_at_298_K_kJ_per_mol": {"ωB97M-V": 628.4, "PBE0-D3(BJ)": 588.2, "r²SCAN-D4": 557.0, "ωB97M(2)": 631.8, "CCSD(T)": 633.9}, "agreement": "The 5 values agree on its sign. They span 77 kJ/mol, or 12% of ωB97M-V's.", "its_parts_kJ_per_mol": {"ωB97M-V electronic energy": 648.9, "spin–orbit shift": 0.0, "PBE0-D3(BJ) zero-point energy": -25.8, "heating to 298 K": 5.3}, "PBE0-D3(BJ)_entropy_at_298_K_J_per_mol_K": 221, "ωB97M-V_Gibbs_energy_at_1_bar_kJ_per_mol": {"298 K": 563, "500 K": 518, "700 K": 474}, "D3(BJ)_dispersion's_part_of_PBE0's_value_kJ_per_mol": 20.8}, "the_broken_bond_in_PBE0-D3(BJ)": {"ligand": "dmae", "binds": "by 2 of its 2 possible donor atoms", "distances_Å": {"B–O": 1.409, "B–N": 1.662}, "sum_of_those_bonds'_orders": 1.59, "ligand's_intrinsic_charge_e": 0.18, "ligand's_Bader_charge_e": -0.71, "electronic_energy_to_part_the_unrelaxed_fragments_kJ_per_mol": 709, "their_relaxation_afterwards_kJ_per_mol": {"the rest": -42, "the ligand": -59}}, "ceilings_on_the_rate": {"method": "A rough ceiling, as no path was searched: the equilibrium constant, times the rate at which the two products would rejoin if every collision of hard spheres 5 Å across did so, and at most kT/h. A barrier to rejoining, a change of spin or the need to line up makes the real rate lower, perhaps by powers of ten. It's the forward rate alone, in the high-pressure limit, so a small molecule at a reactor's pressure can be far slower, and a surface far faster. The rates aren't checked against measurements, and an error of 10 kJ/mol changes one 8-fold at 300 °C. The methods share their entropies, whose error can be tenfold too, and isn't in the spread.", "200 °C": {"log10_of_the_rate_per_s": {"ωB97M-V": -48.1, "PBE0-D3(BJ)": -43.6, "r²SCAN-D4": -40.2, "ωB97M(2)": -48.4, "CCSD(T)": -48.7}, "spread_across_methods_in_powers_of_ten": 8.5, "in_ωB97M-V": {"set_by": "the products' parting", "ΔH_kJ_per_mol": 628, "log10_of_the_prefactor_of_exp(−ΔH/RT)_per_s": 21.3}}, "300 °C": {"log10_of_the_rate_per_s": {"ωB97M-V": -36.0, "PBE0-D3(BJ)": -32.3, "r²SCAN-D4": -29.5, "ωB97M(2)": -36.3, "CCSD(T)": -36.5}, "spread_across_methods_in_powers_of_ten": 7.0, "in_ωB97M-V": {"set_by": "the products' parting", "ΔH_kJ_per_mol": 628, "log10_of_the_prefactor_of_exp(−ΔH/RT)_per_s": 21.2}}, "400 °C": {"log10_of_the_rate_per_s": {"ωB97M-V": -27.5, "PBE0-D3(BJ)": -24.4, "r²SCAN-D4": -22.0, "ωB97M(2)": -27.8, "CCSD(T)": -27.9}, "spread_across_methods_in_powers_of_ten": 6.0, "in_ωB97M-V": {"set_by": "the products' parting", "ΔH_kJ_per_mol": 627, "log10_of_the_prefactor_of_exp(−ΔH/RT)_per_s": 21.1}}}, "species": [{"species": "BCl2(dmae)", "name": "dichloro(2-dimethylaminoethoxy)borane", "formula": "C4H10BCl2NO", "spin": "singlet", "starts_relaxed": {"by the learned potential": 24, "by DFT, until clearly higher": 1}, "in_PBE0-D3(BJ)": {"bonds_to_the_centre": [{"ligand": "Cl", "count": 1, "distances_Å": {"B–Cl": 1.87}, "bond_order": 0.9, "relaxed_force_constant_N_per_m": 188, "ligand's_intrinsic_charge_e": -0.27}, {"ligand": "Cl", "count": 1, "distances_Å": {"B–Cl": 1.823}, "bond_order": 0.98, "relaxed_force_constant_N_per_m": 247, "ligand's_intrinsic_charge_e": -0.21}, {"ligand": "dmae", "count": 1, "binds": "by 2 of its 2 possible donor atoms", "distances_Å": {"B–O": 1.409, "B–N": 1.662}, "sum_of_those_bonds'_orders": 1.59, "ligand's_intrinsic_charge_e": 0.18}], "angles_degrees": {"Cl–B–Cl": [111], "Cl–B–N": [107, 111], "Cl–B–O": [114], "N–B–O": [100]}, "centre's_charge_e": {"intrinsic": 0.3, "Bader": 2.16}, "dipole_moment_D": 6.95, "highest_filled_level_eV": -7.59, "orbital_gap_eV": 7.07, "zero_point_energy_kJ_per_mol": 406.0, "entropy_at_298_K_J_per_mol_K": 404, "strongest_harmonic_infrared_bands_[cm⁻¹,km/mol]": [[728, 188], [847, 213], [1049, 65], [1166, 278], [3046, 58]], "atoms_Å": "B 0.000 0.000 0.000; Cl 1.116 -1.485 -0.213; Cl 0.860 1.531 -0.488; O -1.274 -0.161 -0.580; C -2.095 -0.956 0.238; C -1.412 -1.050 1.612; N -0.420 0.052 1.607; C 0.668 -0.155 2.571; C -1.095 1.334 1.902; H -2.220 -1.957 -0.185; H -3.082 -0.490 0.305; H -2.097 -0.941 2.454; H -0.860 -1.981 1.711; H 1.139 -1.114 2.378; H 1.403 0.636 2.432; H 0.273 -0.119 3.587; H -0.363 2.136 1.861; H -1.542 1.280 2.896; H -1.860 1.519 1.152"}}, {"species": "BCl2", "name": "boron dichloride", "formula": "BCl2", "spin": "doublet", "⟨S²⟩_in_ωB97M-V": 0.752, "starts_relaxed": {"by the learned potential": 8, "by DFT, until clearly higher": 3}, "in_PBE0-D3(BJ)": {"bonds_to_the_centre": [{"ligand": "Cl", "count": 2, "distances_Å": {"B–Cl": 1.719}, "bond_order": 1.35, "relaxed_force_constant_N_per_m": 373, "ligand's_intrinsic_charge_e": -0.01}], "angles_degrees": {"Cl–B–Cl": [125]}, "centre's_charge_e": {"intrinsic": 0.02, "Bader": 1.42}, "centre's_intrinsic_spin_population": 0.88, "dipole_moment_D": 0.28, "highest_filled_level_eV": -6.45, "orbital_gap_eV": 4.4, "zero_point_energy_kJ_per_mol": 11.9, "entropy_at_298_K_J_per_mol_K": 270, "strongest_harmonic_infrared_bands_[cm⁻¹,km/mol]": [[282, 1], [703, 19], [1008, 388]], "atoms_Å": "B 0.000 0.000 0.000; Cl -1.614 -0.338 0.486; Cl 0.955 -0.980 -1.041"}}, {"species": "dmae", "name": "2-dimethylaminoethoxyl radical", "formula": "C4H10NO", "smiles": "CN(C)CC[O]", "spin": "doublet", "⟨S²⟩_in_ωB97M-V": 0.758}], "run_times": ["search over shapes, conformers and spins, with the learned potential OrbMol-v2, 3 runs (3 to 19 atoms): 9 to 62 s each on 4 vCPUs (AMD EPYC, Intel Xeon).", "PBE0-D3(BJ) relaxations and vibrations, in the DFT code (19 atoms): 132 s on 8 vCPUs (AMD EPYC).", "single points in four functionals, with PBE0's charges and bond orders, in the DFT code (19 atoms): 97 s on 8 vCPUs (AMD EPYC).", "PBE0-D3(BJ) relaxations and vibrations, in the DFT code, 2 runs (3 to 16 atoms): 58 to 90 s each on 4 vCPUs (AMD EPYC, Intel Xeon).", "single points in four functionals, with PBE0's charges and bond orders, in the DFT code, 2 runs (3 to 16 atoms): 13 to 119 s each on 4 vCPUs (AMD EPYC).", "CCSD(T) in a triple-zeta basis, and MP2 in a quadruple-zeta one, in the DFT code, 2 runs (16 to 19 atoms): 405 to 837 s each on 16 vCPUs (AMD EPYC).", "CCSD(T) in a triple-zeta basis, and MP2 in a quadruple-zeta one, in the DFT code (3 atoms): 8 s on 4 vCPUs (AMD EPYC).", "PBE0-D3(BJ) single points of the two unrelaxed fragments, in the DFT code (16 atoms): 10 s on 4 vCPUs (AMD EPYC)."]}